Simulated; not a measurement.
{"formula": "RbTbSe2", "space_group": "R-3m", "property": "relaxed structure and ground state", "method": {"name": "revPBE+D3", "program": "our DFT code", "in_general": "The crystal is relaxed with density functional theory in our DFT code, a plane-wave PAW code, using revPBE+D3, with spin. That is revPBE, a GGA functional, with the D3(BJ) correction for dispersion forces. DFT starts from a learned potential's guess (PET-MAD or PET-OMat) where that lies near the starting structure, and from the starting structure too where the guess goes far. A few collinear magnetic orders are tried wherever a moment survives, and the relaxation keeps the starting symmetry unless such an order lowers it. All this is at 0 K, for perfectly ordered crystals, without zero-point energy, spin–orbit coupling or a Hubbard U.", "caveats": ["Holding 4f in the core can leave false steps in formation energy against La and Lu, which keep it in the valence. We haven't measured them in revPBE+D3. A frozen 4f shell overstates the lanthanides' contraction. In our r²SCAN tests against measured cells, insulators' volumes were typically 2% too large with Pr or Nd and 1 to 2% too small with Dy to Tm, against 0.5% too large with Y, La or Lu.", "Our PAW files hold the 4f electrons of Tb in the core, as those of a trivalent ion, so its 4f moments and levels are left out unless a method treats that shell by name."]}, "notes": ["Tb is calculated as trivalent, with its 4f electrons held in the core, so their moment and levels are left out. Its PAW file is pslibrary's, regenerated by Quantum ESPRESSO 7.5's atomic code with an added f projector that was set by agreement with VASP.", "Holding 4f in the core can leave false steps in formation energy against La and Lu, which keep it in the valence. We haven't measured them in revPBE+D3. A frozen 4f shell overstates the lanthanides' contraction. In our r²SCAN tests against measured cells, insulators' volumes were typically 2% too large with Pr or Nd and 1 to 2% too small with Dy to Tm, against 0.5% too large with Y, La or Lu."], "values": {"volume_Å3_per_atom": 29.98, "density_g_per_cm3": 5.57, "formation_energy_eV_per_atom": -1.769, "band_gap_eV": 1.9, "least_direct_gap_eV": 2.6, "magnetic_order_without_4f_moments": "none"}, "structure": {"cell": {"a": 4.179, "c": 23.785}, "sites": [["Rb", "3a", 0, 0, 0], ["Tb", "3b", 0, 0, 0.5], ["Se", "6c", 0, 0, 0.233]], "relaxed_in": "revPBE+D3", "starting_structure": "a measured one from the Crystallography Open Database", "before_relaxation": {"space_group": "R-3m", "cell": {"a": 4.22, "c": 23.631}, "sites": [["Rb", "3a", 0, 0, 0], ["Tb", "3b", 0, 0, 0.5], ["Se", "6c", 0, 0, 0.2327]]}}, "measured": ["Measured at 153 K: a = 4.220 Å and c = 23.631 Å (Deng et al., Inorganic Chemistry, 2002; COD 4318775). The relaxed volume is 1.3% smaller. In the measured cell, the relaxed fractional coordinates put every atom within 0.01 Å of its measured place."], "notes_on_the_results": {"notes": ["Relaxed RbTbSe₂: space group R-3m, 4 atoms in the primitive cell, 29.98 Å³ per atom, 5.57 g/cm³", "Neighbours: Rb has 6 Se at 3.39 Å [RbSe₆ octahedron, angles 76 to 104°]. Tb has 6 Se at 2.88 Å [TbSe₆ octahedron]. Se has 3 Tb at 2.88 Å and 3 Rb at 3.39 Å.", "Formation energy: −1.769 eV per atom, from bcc Rb (space group Im-3m), hcp Tb (space group P6_3/mmc) and trigonal Se (space group P3_121).", "Magnetism: no moments survive from a start with parallel spins. Tb's 4f moment is left out, since its 4f electrons are held in the core.", "Band gap (revPBE+D3): 1.90 eV, indirect, from Γ to the zone-boundary point k = (0, 0.5, 1). The least direct gap is 2.60 eV, at the zone-boundary point k = (0, 0.5, 1). Here k is in the reciprocal axes of the conventional cell."]}, "run_times": {"this_calculation": ["Our DFT code, revPBE+D3 single point, 2 runs (4 atoms): 5 s (100 k-points, spin-polarised) and 5 s (392 k-points) on 4 vCPUs (AMD EPYC).", "Our DFT code, revPBE+D3 relaxation (4 atoms, 100 k-points, 5 steps): 15 s on 4 vCPUs (AMD EPYC).", "Our DFT code, revPBE+D3 single point with band energies, 2 runs (4 atoms, 100 k-points): 2 s (bands at 8 k-points) and 3 s (bands at 68 k-points) on 4 vCPUs (AMD EPYC).", "s-dftd3, D3 dispersion energies at several volumes (4 atoms): 2 s on 4 vCPUs (Intel Xeon).", "Together these used 2.1 vCPU-minutes."]}}